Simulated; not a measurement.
{"formula": "BaCo4As12", "space_group": "Im-3", "property": "magnetic moments under pressure", "method": {"name": "r²SCAN, from cells of slightly less and more volume with the shape and atoms relaxed, at 0 K", "program": "dft", "known_error": "In our tests of r²SCAN on three strongly magnetic metals, the net moment's fall with pressure was within 12% of the measured one in two of them, but three times too small in YFe₂, and in 29 crystals whose d ln m/d ln V was 1 or more, another meta-GGA found no magnetic order in half, and typically differed by a factor of two in the rest."}, "notes": ["The remaining notes are on the crystal's structure and ground state.", "r²SCAN puts the magnetic metals Cr, Fe and Co too low in energy beside many of their compounds, so one that has been made can seem unstable, most of all where that element is among its competing phases.", "r²SCAN can give a metal moments that are too large, or that the real one lacks, and can choose the wrong order."], "structure": {"cell": {"a": 8.378}, "sites": [["Ba", "2a", 0, 0, 0], ["Co", "8c", 0.25, 0.25, 0.25], ["As", "24g", 0, 0.1545, 0.3494]], "relaxed_in": "r²SCAN", "starting_structure": "a guess, made by putting other elements into a known structure and scaling its cell"}, "values": {"log_moment_slope_with_log_volume": 1.84, "hydrostatic_bulk_modulus_GPa": 111}, "ground_state": {"method": "r²SCAN", "program": "dft", "energy_above_hull_meV_per_atom": 58, "magnetic_order": "ferromagnetic"}, "notes_on_the_results": {"notes": ["With 2% less and more volume (steps of 0.02 in ln V), and the shape and atoms relaxed, in the same magnetic order, the pressure changes by +2.32 and −2.11 GPa, which is a bulk modulus of 111 GPa.", "The integral of the spin density's size, which is 0.18 μB per atom, changes by −3.43% when squeezed and by +3.94% when stretched, so d ln m/d ln V is 1.84. The net moment doesn't change."]}, "run_times": {"this_property": ["r²SCAN relaxation in a fixed cell, 3 runs (17 atoms, 7×7×7 k-mesh, spin-polarised): from 28 s (3 steps) to 33 s (2 steps) on 16 vCPUs (Intel Xeon), summing to 91 s."]}}